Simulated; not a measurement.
{"formula": "Sr2LaInSe5", "space_group": "Cmc2_1", "property": "spontaneous polarisation and its reversal", "method": {"name": "r²SCAN+rVV10, with a search for a non-polar structure from which the Berry phase could be followed, at 0 K", "program": "The DFT code, with our own scripts for that search", "known_error": "In our tests on eight crystals a second program repeated the reference's energy within about 4 meV per atom, but those references all had sound paths to their crystals, and lay less than 200 meV per atom above them."}, "notes": ["The reference was relaxed with its symmetry held, and is given with its own axes, origin and order of sites.", "The search went on to far references, which take a large shear, or a shift of over 1.2 Å for some atom or 0.56 Å as a root mean square.", "References were sought only in the crystal's primitive cell. An antipolar order that needs a larger cell wasn't tried, and could lie far lower, even below the crystal.", "The remaining notes are on the crystal's structure and ground state.", "The gap in r²SCAN+rVV10 is typically 20 to 30% too narrow, by our tests."], "caution": "Some of these results are doubtful; see the notes after them.", "values": {"spontaneous_polarisation_μC_per_cm2": null, "switching_barrier_upper_bound_meV_per_atom": null, "polar_well_depth_upper_bound_meV_per_atom": null, "ideal_switching_field_upper_bound_MV_per_cm": null, "reference_energy_above_the_crystal_meV_per_atom": 77.5, "reference_structure": {"space_group": "Cmcm", "cell": {"a": 4.335, "b": 20.207, "c": 11.681}, "sites": [["Sr", "8f", 0, 0.3852, 0.0309], ["La", "4c", 0, 0.7286, 0.25], ["In", "4c", 0, 0.0063, 0.25], ["Se", "4a", 0, 0, 0], ["Se", "4c", 0, 0.575, 0.25], ["Se", "4c", 0, 0.8775, 0.25], ["Se", "8f", 0, 0.2006, 0.0872]]}}, "structure": {"cell": {"a": 4.26, "b": 18.636, "c": 12.938}, "sites": [["Sr", "4a", 0, 0.1127, 0], ["Sr", "4a", 0, 0.1277, 0.3663], ["La", "4a", 0, 0.2123, 0.664], ["In", "4a", 0, 0.4541, 0.2388], ["Se", "4a", 0, 0.0463, 0.6223], ["Se", "4a", 0, 0.2888, 0.0062], ["Se", "4a", 0, 0.3193, 0.3234], ["Se", "4a", 0, 0.3677, 0.6802], ["Se", "4a", 0, 0.4933, 0.9181]], "relaxed_in": "r²SCAN+rVV10", "starting_structure": "a calculated one from the Alexandria database"}, "ground_state": {"method": "r²SCAN+rVV10", "program": "dft", "energy_above_hull_meV_per_atom": 39, "magnetic_order": "none"}, "notes_on_the_results": {"notes": ["No firm polarisation or barrier is given. The reference is a non-polar structure halfway to the reversed crystal, but it has no gap, or one under 0.15 eV, in r²SCAN+rVV10 (whose gaps are usually too narrow). Followed across the little gap that is left, its path gives a polarisation of 28.8 μC/cm² along +c and a barrier of 77.3 meV per atom, which are too unsure to be given as values. Each atom is taken straight to a nearby place of its kind in the reversed copy, so routes on which a group turns far, and most on which layers slide, aren't tried.", "With no firm path to it, a reference this high says little of how firmly the crystal is polar, and no depth is given for the polar well.", "A far one, in space group C2/c, lies 181 meV per atom above the crystal. It gives no polarisation, since it has no gap, or one under 0.15 eV, in r²SCAN+rVV10 (whose gaps are usually too narrow)."]}, "run_times": {"this_property": ["r²SCAN+rVV10 relaxation, 4 runs (18 atoms): from 27 s (40 k-points, 2 steps) to 45 s (20 k-points, 10 steps) on 16 vCPUs (Intel Xeon), summing to 2.5 min.", "r²SCAN+rVV10 single point, 2 runs (18 atoms): 20 s (80 k-points) and 67 s (192 k-points) on 16 vCPUs (Intel Xeon).", "r²SCAN+rVV10 single point with band energies, 2 runs (18 atoms, 80 k-points): 18 s (bands at 4 k-points) and 30 s (bands at 69 k-points) on 16 vCPUs (Intel Xeon).", "r²SCAN+rVV10 single point with Berry-phase polarisation, 6 runs (18 atoms, 108 k-points): 21 to 60 s each on 16 vCPUs (Intel Xeon), summing to 3.3 min.", "Together these used 2.2 vCPU-hours."]}}